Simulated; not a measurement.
{"formula": "CuCrZrS4", "space_group": "Imma", "property": "Bader charges", "method": {"name": "r²SCAN, with Bader's analysis of the density", "program": "our DFT code", "known_error": "In our tests on over 100 crystals, our DFT code's and VASP's mean charges of an element differed by 0.01 e in the median, and by about 0.3 e at most, in perchlorates, where our DFT code's match a calculation with all the electrons."}, "notes": ["Sites are numbered by element in the order of the structure's list, and are given only where an element's atoms differ by 0.05 e or more.", "A Bader charge is not an oxidation state: in a salt it's usually smaller, and in an alloy it also counts how the atoms share the space.", "Our own script averages the atoms' charges, and gives any maximum of the density on a bond between two like atoms of a non-metal or metalloid to those atoms.", "The remaining notes are on the crystal's structure and ground state.", "r²SCAN can choose the wrong magnetic order, or give one to a crystal that really has none."], "caution": "The crystal's structure or ground state is in some doubt; see the notes after the results.", "values": {"mean_charges_e": {"Cu": 0.62, "Cr": 1.4, "Zr": 2.18, "S": -1.05}, "charges_of_unlike_sites_e": {"S1": -1.08, "S2": -1.02}, "mean_basin_volumes_Å3": {"Cu": 13.9, "Cr": 9.9, "Zr": 12.2, "S": 24.0}}, "structure": {"cell": {"a": 7.245, "b": 7.204, "c": 10.112}, "sites": [["Cu", "4e", 0, 0.25, 0.6203], ["Cr", "4a", 0, 0, 0], ["Zr", "4c", 0.25, 0.25, 0.25], ["S", "8h", 0, -0.0006, 0.7581], ["S", "8i", 0.2291, 0.25, 0.9977]], "relaxed_in": "r²SCAN", "starting_structure": "a calculated one from the Materials Project"}, "ground_state": {"method": "r²SCAN", "program": "our DFT code", "energy_above_hull_meV_per_atom": 0, "magnetic_order": "antiferromagnetic"}, "notes_on_the_results": {"notes": ["The remaining notes are on the crystal's structure and ground state.", "Without a U, the gap in r²SCAN of a compound with moments on an open d shell can be several times too narrow."]}, "run_times": {"this_property": ["Our DFT code, r²SCAN single point with Bader charges (28 atoms, 192 k-points, spin-polarised): 2.3 min on 16 vCPUs (AMD EPYC)."]}}